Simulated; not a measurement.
{"formula": "KPO2F2", "space_group": "Pnma", "property": "phonon spectrum", "method": {"name": "harmonic phonons by finite displacements in r²SCAN", "program": "Our DFT code for the forces and phonopy 4.13 for the interpolation, with our own scripts for the force constants and sums", "known_error": "In our tests of r²SCAN, 11 of 136 crystals with a measured structure had an imaginary mode, and in 7 crystals whose lowest mode was at 20i to 73i cm⁻¹, VASP's lay within 9 cm⁻¹ of it."}, "notes": ["The force constants are from frozen waves at 8 distinct wavevectors, on a superlattice that is at least 12 Å across.", "The LO–TO splitting is from Born charges and ε∞ found by perturbation theory in our DFT code with r²SCAN.", "The optical frequencies at Γ are without the shift of the longitudinal modes.", "The zone's boundary is listed only where a wave doubles the cell.", "The dispersion's lines are in the reciprocal axes of the conventional cell, and run from Γ up to the wave that doubles the primitive cell. A point with * is interpolated, which is least sure for the lowest branches, and can make a real mode imaginary. At ζ = 0 the longitudinal modes have their shift for that direction.", "A negative frequency is an imaginary one.", "Wavevectors q are in the reciprocal axes of the conventional cell.", "The remaining notes are on the crystal's structure and ground state.", "The gap in r²SCAN is typically 20 to 30% too narrow, by our tests."], "caution": "Some of these results are doubtful; see the notes after them.", "structure": {"cell": {"a": 7.803, "b": 6.218, "c": 7.624}, "sites": [["K", "4c", 0.145, 0.25, 0.1396], ["P", "4c", 0.1012, 0.25, 0.6902], ["O", "8d", 0.1039, 0.0419, 0.7834], ["F", "4c", 0.2492, 0.25, 0.5501], ["F", "4c", 0.4479, 0.25, 0.9442]], "relaxed_in": "r²SCAN", "starting_structure": "a measured one from the Crystallography Open Database"}, "values": {"has_imaginary_modes": true, "most_imaginary_frequency_cm-1": -19, "most_imaginary_at": "q = (0, 1/2, 0)", "highest_frequency_cm-1": 1369, "optical_frequencies_at_gamma_cm-1": [21, 21, 31, 43, 50, 56, 63, 68, 76, 76, 78, 78, 82, 82, 94, 95, 96, 96, 98, 99, 101, 102, 107, 115, 118, 124, 129, 134, 141, 146, 147, 148, 148, 342, 342, 347, 347, 351, 351, 355, 357, 480, 481, 481, 487, 489, 494, 498, 501, 503, 506, 507, 511, 803, 806, 815, 815, 822, 823, 848, 855, 1138, 1142, 1149, 1164, 1307, 1311, 1311, 1323], "highest_longitudinal_frequency_at_gamma_cm-1": 1369, "frequencies_at_zone_boundary_cm-1": {"q = (0, 1/2, 0)": [-19, -19, 48, 48, 52, 52, 60, 60, 65, 65, 69, 69, 75, 75, 79, 79, 89, 89, 91, 91, 98, 98, 104, 104, 107, 107, 120, 120, 136, 136, 138, 138, 148, 148, 148, 148, 344, 344, 345, 345, 347, 347, 363, 363, 481, 481, 485, 485, 496, 496, 502, 502, 503, 503, 507, 507, 803, 803, 818, 818, 819, 819, 847, 847, 1139, 1139, 1150, 1150, 1316, 1316, 1353, 1353], "q = (0, 1/2, 1/2)": [-2, -2, 36, 36, 45, 45, 55, 55, 72, 72, 74, 74, 78, 78, 81, 81, 85, 85, 92, 92, 98, 98, 103, 103, 115, 115, 117, 117, 137, 137, 142, 142, 147, 147, 149, 149, 344, 344, 344, 344, 348, 348, 361, 361, 480, 480, 489, 489, 489, 489, 503, 503, 503, 503, 510, 510, 803, 803, 819, 819, 822, 822, 846, 846, 1139, 1139, 1152, 1152, 1315, 1315, 1346, 1346], "q = (0, 0, 1/2)": [13, 13, 34, 34, 40, 40, 45, 45, 62, 62, 62, 62, 72, 72, 80, 80, 86, 86, 96, 96, 97, 97, 102, 102, 116, 116, 124, 124, 126, 126, 140, 140, 144, 144, 158, 158, 344, 344, 344, 344, 350, 350, 356, 356, 481, 481, 483, 483, 492, 492, 500, 500, 509, 509, 513, 513, 804, 804, 820, 820, 834, 834, 848, 848, 1142, 1142, 1173, 1173, 1309, 1309, 1317, 1317], "q = (1/2, 0, 0)": [36, 36, 40, 40, 48, 48, 50, 50, 64, 64, 64, 64, 74, 74, 75, 75, 83, 83, 85, 85, 93, 93, 100, 100, 104, 104, 112, 112, 134, 134, 137, 137, 141, 141, 170, 170, 345, 345, 348, 348, 350, 350, 352, 352, 484, 484, 492, 492, 494, 494, 499, 499, 507, 507, 508, 508, 808, 808, 814, 814, 831, 831, 874, 874, 1142, 1142, 1155, 1155, 1309, 1309, 1317, 1317], "q = (1/2, 0, 1/2)": [39, 39, 44, 44, 45, 45, 51, 51, 54, 54, 62, 62, 69, 69, 86, 86, 90, 90, 91, 91, 91, 91, 97, 97, 106, 106, 115, 115, 134, 134, 142, 142, 145, 145, 160, 160, 344, 344, 350, 350, 350, 350, 351, 351, 484, 484, 492, 492, 492, 492, 496, 496, 509, 509, 511, 511, 809, 809, 812, 812, 832, 832, 861, 861, 1148, 1148, 1159, 1159, 1312, 1312, 1315, 1315], "q = (1/2, 1/2, 0)": [41, 41, 41, 41, 54, 54, 54, 54, 63, 63, 63, 63, 80, 80, 80, 80, 89, 89, 89, 89, 100, 100, 100, 100, 118, 118, 118, 118, 135, 135, 135, 135, 144, 144, 144, 144, 345, 345, 345, 345, 355, 355, 355, 355, 487, 487, 487, 487, 497, 497, 497, 497, 505, 505, 505, 505, 809, 809, 809, 809, 840, 840, 840, 840, 1144, 1144, 1144, 1144, 1331, 1331, 1331, 1331], "q = (1/2, 1/2, 1/2)": [43, 43, 43, 43, 51, 51, 51, 51, 69, 69, 69, 69, 81, 81, 81, 81, 86, 86, 86, 86, 104, 104, 104, 104, 114, 114, 114, 114, 135, 135, 135, 135, 148, 148, 148, 148, 346, 346, 346, 346, 353, 353, 353, 353, 488, 488, 488, 488, 495, 495, 495, 495, 507, 507, 507, 507, 810, 810, 810, 810, 840, 840, 840, 840, 1145, 1145, 1145, 1145, 1329, 1329, 1329, 1329]}, "dispersion_cm-1": {"(ζ, 0, 0)": {"ζ = 0": [0, 0, 0, 21, 21, 31, 43, 50, 56, 65, 68, 76, 77, 77, 78, 82, 82, 94, 95, 96, 96, 98, 101, 102, 102, 107, 115, 118, 124, 129, 134, 141, 147, 148, 148, 179, 342, 342, 347, 347, 351, 351, 355, 357, 480, 481, 487, 489, 494, 498, 501, 503, 506, 506, 507, 511, 803, 810, 815, 815, 823, 848, 855, 882, 1138, 1142, 1149, 1164, 1307, 1311, 1311, 1323], "ζ = 1/4*": [19, 25, 28, 30, 30, 43, 49, 56, 59, 60, 66, 69, 74, 77, 80, 81, 82, 87, 91, 92, 94, 97, 99, 102, 105, 106, 108, 117, 128, 134, 134, 139, 141, 146, 159, 177, 343, 343, 346, 348, 350, 351, 353, 356, 482, 485, 486, 490, 493, 498, 499, 502, 505, 506, 508, 510, 804, 810, 813, 820, 821, 841, 864, 880, 1140, 1142, 1150, 1161, 1308, 1311, 1313, 1321], "ζ = 1/2": [36, 36, 40, 40, 48, 48, 50, 50, 64, 64, 64, 64, 74, 74, 75, 75, 83, 83, 85, 85, 93, 93, 100, 100, 104, 104, 112, 112, 134, 134, 137, 137, 141, 141, 170, 170, 345, 345, 348, 348, 350, 350, 352, 352, 484, 484, 492, 492, 494, 494, 499, 499, 507, 507, 508, 508, 808, 808, 814, 814, 831, 831, 874, 874, 1142, 1142, 1155, 1155, 1309, 1309, 1317, 1317]}, "(0, ζ, 0)": {"ζ = 0": [0, 0, 0, 21, 21, 31, 43, 50, 56, 63, 68, 76, 77, 78, 78, 82, 82, 94, 95, 96, 96, 98, 99, 101, 107, 107, 115, 118, 124, 129, 134, 146, 147, 148, 148, 185, 342, 342, 347, 347, 351, 351, 355, 357, 480, 481, 481, 489, 494, 498, 499, 501, 503, 506, 507, 511, 803, 806, 815, 815, 822, 823, 848, 855, 1138, 1142, 1149, 1164, 1307, 1311, 1323, 1369], "ζ = 1/4*": [-5, 16, 25, 31, 43, 45, 49, 59, 61, 66, 67, 74, 77, 77, 78, 79, 83, 91, 95, 95, 97, 98, 103, 103, 105, 107, 111, 112, 130, 135, 137, 144, 145, 146, 148, 174, 342, 343, 346, 347, 349, 349, 359, 360, 481, 481, 482, 488, 495, 498, 500, 501, 503, 505, 506, 510, 802, 805, 816, 816, 821, 822, 847, 852, 1138, 1144, 1145, 1159, 1311, 1314, 1334, 1365], "ζ = 11/24*": [-19, -18, 47, 48, 48, 56, 60, 60, 62, 66, 67, 71, 73, 77, 78, 79, 88, 90, 90, 91, 97, 99, 103, 104, 106, 107, 119, 119, 135, 136, 138, 139, 146, 148, 149, 152, 343, 344, 345, 346, 347, 348, 363, 363, 481, 481, 485, 486, 496, 497, 502, 502, 503, 503, 507, 507, 803, 803, 818, 818, 819, 819, 847, 848, 1139, 1140, 1149, 1151, 1315, 1316, 1350, 1356], "ζ = 1/2": [-19, -19, 48, 48, 52, 52, 60, 60, 65, 65, 69, 69, 75, 75, 79, 79, 89, 89, 91, 91, 98, 98, 104, 104, 107, 107, 120, 120, 136, 136, 138, 138, 148, 148, 148, 148, 344, 344, 345, 345, 347, 347, 363, 363, 481, 481, 485, 485, 496, 496, 502, 502, 503, 503, 507, 507, 803, 803, 818, 818, 819, 819, 847, 847, 1139, 1139, 1150, 1150, 1316, 1316, 1353, 1353]}, "(0, 0, ζ)": {"ζ = 0": [0, 0, 0, 21, 22, 31, 43, 50, 56, 63, 68, 76, 77, 77, 78, 82, 82, 95, 96, 96, 98, 99, 101, 102, 107, 114, 118, 124, 129, 129, 134, 141, 146, 147, 148, 166, 342, 342, 347, 347, 351, 351, 355, 357, 480, 481, 481, 487, 489, 494, 501, 503, 506, 507, 511, 515, 803, 806, 815, 822, 823, 841, 848, 855, 1138, 1149, 1164, 1179, 1307, 1311, 1311, 1323], "ζ = 1/4*": [16, 17, 20, 25, 30, 34, 41, 52, 54, 68, 68, 70, 70, 74, 79, 80, 85, 94, 95, 96, 97, 97, 100, 103, 114, 114, 118, 125, 128, 128, 136, 142, 143, 146, 153, 163, 342, 343, 346, 346, 350, 351, 356, 357, 481, 481, 481, 486, 491, 494, 500, 501, 508, 508, 512, 514, 803, 805, 817, 822, 827, 839, 847, 853, 1139, 1146, 1168, 1177, 1308, 1310, 1314, 1321], "ζ = 1/2": [13, 13, 34, 34, 40, 40, 45, 45, 62, 62, 62, 62, 72, 72, 80, 80, 86, 86, 96, 96, 97, 97, 102, 102, 116, 116, 124, 124, 126, 126, 140, 140, 144, 144, 158, 158, 344, 344, 344, 344, 350, 350, 356, 356, 481, 481, 483, 483, 492, 492, 500, 500, 509, 509, 513, 513, 804, 804, 820, 820, 834, 834, 848, 848, 1142, 1142, 1173, 1173, 1309, 1309, 1317, 1317]}}, "density_of_states": {"bin_width_cm-1": 100, "percent_of_modes": [30, 20, 0, 11, 10, 7, 0, 0, 11, 0, 0, 6, 0, 6], "percent_imaginary": 0.2}, "mean_frequency_cm-1": null, "zero_point_energy_meV_per_atom": null, "vibrational_entropy_J_per_K_mol_atoms": null, "isochoric_heat_capacity_J_per_K_mol_atoms": null}, "measured": ["Measured: highest zone-centre phonon 1340 cm⁻¹ (infrared spectrum)."], "ground_state": {"method": "r²SCAN", "program": "our DFT code", "energy_above_hull_meV_per_atom": 4, "magnetic_order": "none"}, "notes_on_the_results": {"notes": ["There are imaginary modes at 2 of the 8 wavevectors that were calculated. The lowest calculated mode is 19i cm⁻¹ at q = (0, 1/2, 0). It has 78% of its kinetic energy on F and 14% on O. F moves furthest. So the crystal would probably distort at 0 K, unless zero-point motion prevents it. Heat can make such a structure stable, which harmonic phonons can't show.", "The sums over the modes don't count as values, since they need every mode to be real. With every imaginary mode, which is 0.2% of all, taken as a real one of the same size, the sums over the zone give a mean frequency of 396 cm⁻¹, a zero-point energy of 73.6 meV per atom, and at 298 K an entropy of 27.8 and a heat capacity of 18.2 J/(K·mol of atoms). The lowest gap in the spectrum runs from 185 to 342 cm⁻¹."]}, "run_times": {"this_property": ["Our DFT code, r²SCAN single point, 23 runs (24 atoms, 32 k-points): 18 to 25 s each on 4 vCPUs (AMD EPYC), summing to 8.3 min.", "Our DFT code, r²SCAN single point, 70 runs (48 atoms, 16 k-points): 13 to 20 s each on 16 vCPUs (AMD EPYC), summing to 19 min.", "Our DFT code, r²SCAN DFPT permittivity and Born charges with their ground state (24 atoms, 36 k-points, further k-points of its own for the field's response): 15 s on 16 vCPUs (AMD EPYC).", "phonopy, phonon spectrum and thermal properties from given force constants (24 atoms): 4 s on 4 vCPUs (AMD EPYC).", "phonopy, phonon density of states from given force constants (24 atoms): 2 s on 4 vCPUs (AMD EPYC).", "phonopy, phonon dispersion from given force constants (24 atoms): 2 s on 4 vCPUs (AMD EPYC).", "Together these used 5.6 vCPU-hours."]}}